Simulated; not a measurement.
{"formula": "Ag2CrO5", "space_group": "C2/c", "property": "orbital make-up of the electronic states", "method": {"name": "r²SCAN, with Löwdin's projections of the states", "program": "our DFT code", "known_error": "In our tests on 61 crystals, our DFT code and VASP agreed within 0.05 eV on a centre and 1 point on a share nine times in ten, but another choice of orbitals often changes a share by 10 to 60% of itself, and typically moves a centre by 0.1 eV, or by 0.3 for an early metal's d and 0.7 for a metal's p."}, "notes": ["Our DFT code projects the states on free atoms' orbitals, made orthogonal by Löwdin's method, and our own script averages over energy, so counts and shares are approximate.", "A shell's centre is the mean energy of the middle 80% of its filled states, over all its element's atoms, and its marks are the means around their 10% and 90% points. Its count includes its share of the bonds, so a formally empty shell has one too.", "What a shell has below the lowest energy that is counted, as in the 2s bands of N, O and F, is left out, so its count can be short.", "Energies are from the valence-band top, and states are counted down to −12 eV. A shell may have gaps between its marks, so its centre is a mean and needn't be a level. Weight in a distant band can pull a mark far out, and the centre too.", "The shares of the highest filled and the lowest empty state are means over any states that are degenerate with them. Those within 0.3 eV can differ, since a flatter band nearby can outweigh that state.", "The rest of the states lies in shells that aren't named, such as most elements' outer s, or in no orbital, as between the atoms. Most metals' empty p shells aren't projected on, so their neighbours' counts and shares take in part of that weight.", "The remaining notes are on the crystal's structure and ground state.", "Where the moments lie on non-metals, the gap in r²SCAN can be far narrower than a hybrid functional's.", "r²SCAN can choose the wrong magnetic order, or give one to a crystal that really has none."], "structure": {"cell": {"a": 13.859, "b": 7.403, "c": 10.122, "beta": 120.09}, "sites": [["Ag", "8f", 0.0359, 0.2225, 0.4854], ["Ag", "8f", 0.1374, 0.0742, 0.8319], ["Cr", "8f", 0.17, 0.4455, 0.3025], ["O", "8f", 0.009, 0.0521, 0.8808], ["O", "8f", 0.0713, 0.4529, 0.6514], ["O", "8f", 0.1181, 0.274, 0.35], ["O", "8f", 0.226, 0.411, 0.9456], ["O", "8f", 0.2328, 0.1357, 0.7307]], "relaxed_in": "r²SCAN", "starting_structure": "a calculated one from the Alexandria database"}, "values": {"filled_shells": {"Ag 4d": {"electrons_per_atom": 9.4, "centre_eV": -3.36, "lower_mark_eV": -5.8, "upper_mark_eV": -1.5}, "Cr 3d": {"electrons_per_atom": 3.9, "centre_eV": -4.88, "lower_mark_eV": -6.1, "upper_mark_eV": -2.7}, "O 2p": {"electrons_per_atom": 4.8, "centre_eV": -3.66, "lower_mark_eV": -6.0, "upper_mark_eV": -1.4}}, "shares_within_0.3_eV_of_the_valence_band_top_percent": {"O 2p": 53, "Ag 4d": 37, "Cr 3d": 4, "the rest": 5}, "shares_within_0.3_eV_of_the_conduction_band_bottom_percent": {"O 2p": 51, "Ag 4d": 37, "Cr 3d": 7, "the rest": 5}, "shares_of_the_highest_filled_state_percent": {"O 2p": 56, "Ag 4d": 37, "Cr 3d": 3, "the rest": 4}, "shares_of_the_lowest_empty_state_percent": {"O 2p": 48, "Ag 4d": 35, "Cr 3d": 11, "the rest": 5}}, "ground_state": {"method": "r²SCAN", "program": "our DFT code", "energy_above_hull_meV_per_atom": 82, "magnetic_order": "antiferromagnetic"}, "run_times": {"this_property": ["Our DFT code, r²SCAN single point with density of states (32 atoms, 5×5×5 k-mesh, 9×9×9 k-mesh for the density of states, spin-polarised): 12 min on 16 vCPUs (Intel Xeon)."]}}